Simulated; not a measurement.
{"formula": "CaTiO3", "space_group": "Pnma", "property": "core-level binding energy in X-ray photoemission", "of": {"line": "O 1s"}, "method": {"name": "HSE06 without the valence electrons' spin–orbit coupling, with a core electron taken out of one atom in a supercell of 80 atoms, and the valence electrons relaxed (ΔSCF)", "program": "dft", "known_error": "In our tests without moments, this calculation in HSE06 missed 25 measured lines of B to Ti by 0.45 eV on average, mostly on the low side."}, "notes": ["The hole leaves the supercell charged. The DFT code adds 0.38 eV for its periodic images, with the electrons' permittivity of 5.6 to 5.7 that it gives in r²SCAN.", "Counted from the valence band's top, an energy tells as much of that top as of the atom's charge, and a spectrum that is counted from the Fermi level would lie higher.", "The sites of O are numbered as the structure lists them, and a value without a site is the mean over its atoms.", "The energies are the calculation's own, with no measured line to set their scale. In the supercell, the DFT code's search for a lower state of the electrons was off. Satellites, vibrations and surfaces are left out.", "The remaining notes are on the crystal's structure and ground state.", "The gap in r²SCAN is typically 20 to 30% too narrow, by our tests."], "structure": {"cell": {"a": 5.451, "b": 7.624, "c": 5.362}, "sites": [["Ca", "4c", 0.0419, 0.25, 0.4912], ["Ti", "4a", 0, 0, 0], ["O", "4c", 0.481, 0.25, 0.5768], ["O", "8d", 0.21, 0.5403, 0.7094]], "relaxed_in": "r²SCAN", "starting_structure": "a measured one from the Crystallography Open Database"}, "values": {"binding_energy_from_the_valence_band_top_eV": 526.04, "binding_energy_from_the_valence_band_top_by_site_eV": {"O1": 526.05, "O2": 526.04}, "counted_from": "the valence band's top"}, "ground_state": {"method": "r²SCAN", "program": "dft", "energy_above_hull_meV_per_atom": 0, "magnetic_order": "none"}, "notes_on_the_results": {"notes": ["The same calculation in plain r²SCAN gives a mean of 527.39 eV. Part of that difference is the core's own, and alike in all of the element's crystals."]}, "run_times": {"this_property": ["HSE06 single point (20 atoms, 32 k-points): 34 s on 16 vCPUs (AMD EPYC).", "r²SCAN DFPT permittivity and Born charges with their ground state (20 atoms, 90 k-points, 360-point k-mesh for the field's response in a reduced basis): 94 s on 16 vCPUs (AMD EPYC).", "pydefect, image-charge correction: 2 s on 4 vCPUs (AMD EPYC).", "HSE06 ΔSCF core-level binding energy from a ground state and a spin-polarised core-hole run, 2 runs (80 atoms, 8 k-points): 13 to 17 min each on 32 vCPUs (AMD EPYC).", "r²SCAN single point (20 atoms, 32 k-points): 4 s on 4 vCPUs (AMD EPYC).", "r²SCAN ΔSCF core-level binding energy from a ground state and a spin-polarised core-hole run, 2 runs (80 atoms, 8 k-points): 59 to 95 s each on 16 vCPUs.", "Together these used 17 vCPU-hours."]}}